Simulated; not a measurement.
{"formula": "MgCd(CO3)2", "space_group": "R-3", "property": "elastic stiffness", "method": {"name": "r²SCAN, from the stresses under strains of about 1% with the atoms relaxed, at 0 K", "program": "dft", "known_error": "In our tests of r²SCAN on semiconductors and insulators without moments, the bulk modulus was typically 6% from the measured one (167 crystals), and the shear modulus 4%, mostly too high (57)."}, "notes": ["The constants are the independent ones, in Voigt's notation, with x along a and y in the plane of a and b.", "The first three moduli are a polycrystal's, as Hill's means of Reuss's and Voigt's bounds, and they give the sound speeds and the Debye temperature. The hydrostatic bulk modulus is a single crystal's, in the limit of zero pressure. The minimum conductivity is Cahill's estimate of what vibrations alone would carry in the same solid fully disordered, at high temperature, and isn't the crystal's.", "An elastically stable crystal can still have unstable vibrations.", "The remaining notes are on the crystal's structure and ground state.", "The gap in r²SCAN is typically 20 to 30% too narrow, by our tests."], "values": {"bulk_modulus_GPa": 112, "shear_modulus_GPa": 51.5, "young_modulus_GPa": 134, "poisson_ratio": 0.3, "elastically_stable": true, "elastic_constants_GPa": {"C11": 233, "C12": 89.1, "C13": 72.8, "C33": 127, "C44": 43.6, "C14": 17.4, "C15": -5.3}, "density_g_per_cm3": 4.14, "hydrostatic_bulk_modulus_GPa": 106, "bulk_modulus_bounds_GPa": [106, 118], "shear_modulus_bounds_GPa": [47.3, 55.7], "universal_anisotropy_index": 0.99, "bulk_over_shear_modulus": 2.18, "young_moduli_along_x_y_z_GPa": [167, 167, 94.4], "linear_compressibilities_along_x_y_z_per_TPa": [1.79, 1.79, 5.8], "longitudinal_sound_speed_km_per_s": 6.61, "transverse_sound_speed_km_per_s": 3.53, "mean_sound_speed_km_per_s": 3.94, "debye_temperature_K": 539, "minimum_lattice_thermal_conductivity_W_per_m_K": 1.6}, "structure": {"cell": {"a": 4.787, "c": 15.572}, "sites": [["Mg", "3a", 0, 0, 0], ["Cd", "3b", 0, 0, 0.5], ["C", "6c", 0, 0, 0.2553], ["O", "18f", 0.0285, 0.2815, 0.7452]], "relaxed_in": "r²SCAN", "starting_structure": "a calculated one from the Materials Project"}, "ground_state": {"method": "r²SCAN", "program": "dft", "energy_above_hull_meV_per_atom": 0, "magnetic_order": "none"}, "run_times": {"this_property": ["r²SCAN relaxation in a fixed cell for the elastic constants, 4 runs (10 atoms, 196 k-points): from 10 s to 73 s (both of those: 4 steps) on 16 vCPUs (Intel Xeon), summing to 1.8 min."]}}